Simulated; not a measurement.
{"formula": "CaMgAsI", "space_group": "R-3m", "property": "spin–orbit splittings at the band edges", "method": {"name": "r²SCAN with spin–orbit coupling", "program": "dft", "known_error": "In our tests on 11 semiconductors with no atom heavier than tellurium, r²SCAN's split-off energies were typically 5% under the measured ones (in Carrier and Wei, arXiv:cond-mat/0403409), while its gaps are usually too narrow, and its spin splittings have had only one test against measurement (Sakano et al., arXiv:1205.3005)."}, "notes": ["The bands, and so the gap, were made self-consistent with spin–orbit coupling, with no atom moved.", "The crystal has an inversion, which with time reversal keeps every level twofold, so no band's spins are split.", "Coordinates of k are in the reciprocal axes of the conventional cell.", "The remaining notes are on the crystal's structure and ground state.", "The gap in r²SCAN+rVV10 is typically 20 to 30% too narrow, by our tests.", "With spin–orbit coupling a gap in r²SCAN+rVV10 is usually too narrow, so it needn't be nearer the real one than the gap without."], "caution": "Some of these results are doubtful; see the notes after them.", "structure": {"cell": {"a": 4.362, "c": 42.595}, "sites": [["Ca", "6c", 0, 0, 0.0832], ["Mg", "6c", 0, 0, 0.3111], ["As", "6c", 0, 0, 0.3748], ["I", "6c", 0, 0, 0.2075]], "relaxed_in": "r²SCAN+rVV10", "starting_structure": "a calculated one from the Alexandria database"}, "values": {"r²SCAN_gap_without_the_coupling_eV": 2.24, "r²SCAN_gap_with_the_coupling_eV": 2.12, "valence_top_at": "Γ", "conduction_bottom_at": "zone-boundary point k = (0, 0.5, 1)", "valence_spin_splitting_meV": 0, "valence_spin_splitting_coefficient_α_eV_Å": 0, "conduction_spin_splitting_meV": 0, "conduction_spin_splitting_coefficient_α_eV_Å": 0}, "ground_state": {"method": "r²SCAN+rVV10", "program": "dft", "energy_above_hull_meV_per_atom": 5, "magnetic_order": "none"}, "notes_on_the_results": {"notes": ["Without the coupling, the valence edge at Γ has three levels within 81 meV. With it, the second pair of levels there lies 18 meV lower than the first, and the third 374 meV lower. The closest fit to one threefold level has a split-off energy of 358 meV. That doesn't count as a value, since without the coupling another level lies only 293 meV beyond them, and may be among those pairs.", "Without the coupling, the conduction edge isn't a threefold level that lies clear of the other bands, so it gets no split-off energy."]}, "run_times": {"this_property": ["r²SCAN single point, 2 runs (8 atoms): 4 s (49 k-points) and 6 s (196 k-points) on 4 vCPUs (AMD EPYC).", "r²SCAN single point with band energies, 2 runs (8 atoms, 49 k-points): 7 s (bands at 22 k-points) and 8 s (bands at 41 k-points) on 4 vCPUs (AMD EPYC).", "r²SCAN+SOC single point with band energies (8 atoms, 49 k-points, with a search for the band edges over many further k-points): 13 s on 16 vCPUs (Intel Xeon).", "Together these used 5.1 vCPU-minutes."]}}